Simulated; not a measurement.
{"material": "amorphous Ti₀.₇Zr₀.₃O₂ on GaN", "family": "amorphous insulators on GaN and silicon carbide", "design": {"channel": "GaN", "host": "Ti", "guest": "Zr", "share": 0.3, "nitrogen": 0}, "what": "one periodic stack of amorphous Ti₀.₇Zr₀.₃O₂ and GaN(0001), with two interfaces", "formula": "Ga120Ti25Zr11H18N120O81", "method": "Quenched from the melt with the learned potential PET-MAD, and partly relaxed in r²SCAN with the channel's inner planes held. The barriers use this stack's line-up, HSE06 edges for the channel, and dielectric-dependent PBE0 edges for the vibrating glass. The channel is two mirrored halves, whose backs are capped with hydrogen and face each other across a gap.", "check_against_measurements": {"summary": "Barriers for holes were compared with 18 photoemission values from three groups, mostly of simple oxides on GaN. A change of insulator within one group's values was 0.63 eV off, against 1.03 eV for predicting no change, but among the metal oxides alone it was hardly better than predicting no change. Barriers for electrons failed the same check (1.6 eV off, no better than no change), and oxynitrides, the interface's own dipole and the other properties are unchecked.", "properties": {"barrier for holes": {"bar": "missed, with an error in a change of 0.63 eV, where 0.5 was allowed and predicting no change gives 1.03", "least_change_taken_as_resolved": "0.65 eV"}}, "failed": {"barrier for electrons": "an error in a change of 1.63 eV, against a bar of 0.50 and 1.60 for predicting no change"}}, "known_limit": "Against 12 measured cases on GaN and SiC, ten of this method's conduction edges were within about 0.8 eV, as often high as low. MgO's was about 3 eV too low, and that of an oxide of Al and Ti 1.5 eV too high. So a change in the barrier for electrons between insulators was no better than predicting none.", "caveats": ["By our own rule, a cell is partly crystallised if its cations' strongest Bragg peak is over half a perfect crystal's. Glassy ones have 0.15 to 0.4 of it, and some lie between.", "The hybrid's gaps of these glasses can miss those of real films by about 2 eV either way. Silica's is 9.9 eV against a measured 8.9 (Afanas'ev and Stesmans, 2000), and MgO's barriers on GaN are 2.3 eV for holes and 0.1 for electrons, against a measured 1.2 and 2.8 (Supardan and colleagues, 2019)."], "against_photoemission": "This very pair wasn't compared. In the check's TiO₂ on GaN, the insulator's conduction edge over the channel's valence edge is 0.53 eV above one group's measured value, and the barrier for holes is 0.34 eV above one group's measured value. This design may miss by another amount.", "quench_ps": 14.1, "partly_crystallised": false, "strongest_bragg_peak_of_the_cations": 0.402, "barriers_ev": {"electrons": 0.408, "holes": 1.05}, "r2scan_gap_at_one_k_point_ev": 2.429, "largest_force_left_ev_angstrom": 0.083, "structure_from_learned_potential": {"lattice_angstrom": [[9.567, 5.524, 0.0], [-9.567, 5.524, 0.0], [0.0, 0.0, 45.806]], "sites_fractional": [["Ga", 0.002, 0.5025, 0.6121], ["Ga", 0.165, 0.8344, 0.6152], ["Ga", 0.0021, 0.001, 0.6113], ["Ga", 0.1672, 0.3352, 0.6112], ["Ga", 0.3354, 0.6694, 0.6121], ["Ga", 0.3342, 0.1715, 0.6116], ["Ga", 0.5033, 0.505, 0.6107], ["Ga", 0.6668, 0.833, 0.6122], ["Ga", 0.5004, 0.0001, 0.6148], ["Ga", 0.6673, 0.3353, 0.6105], ["Ga", 0.8363, 0.6685, 0.6122], ["Ga", 0.83, 0.1672, 0.614], ["N", 0.1692, 0.6714, 0.5987], ["N", 0.3341, 0.002, 0.6003], ["N", 0.1691, 0.1709, 0.5976], ["N", 0.3357, 0.5031, 0.5978], ["N", 0.5013, 0.8357, 0.5985], ["N", 0.5007, 0.3365, 0.5977], ["N", 0.671, 0.6704, 0.598], ["N", 0.8333, 0.0018, 0.5994], ["N", 0.6638, 0.1658, 0.5988], ["N", 0.835, 0.5007, 0.5981], ["N", 0.0023, 0.8336, 0.598], ["N", 0.9963, 0.3315, 0.5987], ["Ga", 0.1672, 0.668, 0.5563], ["Ga", 0.3334, 0.9995, 0.5569], ["Ga", 0.1671, 0.1674, 0.5554], ["Ga", 0.3336, 0.5006, 0.5555], ["Ga", 0.5001, 0.8339, 0.5561], ["Ga", 0.4998, 0.3336, 0.5554], ["Ga", 0.6678, 0.6676, 0.5556], ["Ga", 0.8333, 0.0005, 0.5563], ["Ga", 0.6661, 0.1658, 0.5562], ["Ga", 0.834, 0.5004, 0.5557], ["Ga", 0.001, 0.8331, 0.556], ["Ga", 0.9988, 0.3327, 0.5561], ["N", 0.0, 0.5, 0.5419], ["N", 0.1667, 0.8333, 0.5419], ["N", 0.0, 0.0, 0.5419], ["N", 0.1667, 0.3333, 0.5419], ["N", 0.3333, 0.6667, 0.5419], ["N", 0.3333, 0.1667, 0.5419], ["N", 0.5, 0.5, 0.5419], ["N", 0.6667, 0.8333, 0.5419], ["N", 0.5, 0.0, 0.5419], ["N", 0.6667, 0.3333, 0.5419], ["N", 0.8333, 0.6667, 0.5419], ["N", 0.8333, 0.1667, 0.5419], ["Ga", 0.0, 0.5, 0.4991], ["Ga", 0.1667, 0.8333, 0.4991], ["Ga", 0.0, 0.0, 0.4991], ["Ga", 0.1667, 0.3333, 0.4991], ["Ga", 0.3333, 0.6667, 0.4991], ["Ga", 0.3333, 0.1667, 0.4991], ["Ga", 0.5, 0.5, 0.4991], ["Ga", 0.6667, 0.8333, 0.4991], ["Ga", 0.5, 0.0, 0.4991], ["Ga", 0.6667, 0.3333, 0.4991], ["Ga", 0.8333, 0.6667, 0.4991], ["Ga", 0.8333, 0.1667, 0.4991], ["N", 0.1667, 0.6667, 0.4852], ["N", 0.3333, 1.0, 0.4852], ["N", 0.1667, 0.1667, 0.4852], ["N", 0.3333, 0.5, 0.4852], ["N", 0.5, 0.8333, 0.4852], ["N", 0.5, 0.3333, 0.4852], ["N", 0.6667, 0.6667, 0.4852], ["N", 0.8333, 1.0, 0.4852], ["N", 0.6667, 0.1667, 0.4852], ["N", 0.8333, 0.5, 0.4852], ["N", 0.0, 0.8333, 0.4852], ["N", 1.0, 0.3333, 0.4852], ["Ga", 0.1667, 0.6667, 0.4424], ["Ga", 0.3333, 1.0, 0.4424], ["Ga", 0.1667, 0.1667, 0.4424], ["Ga", 0.3333, 0.5, 0.4424], ["Ga", 0.5, 0.8333, 0.4424], ["Ga", 0.5, 0.3333, 0.4424], ["Ga", 0.6667, 0.6667, 0.4424], ["Ga", 0.8333, 1.0, 0.4424], ["Ga", 0.6667, 0.1667, 0.4424], ["Ga", 0.8333, 0.5, 0.4424], ["Ga", 0.0, 0.8333, 0.4424], ["Ga", 1.0, 0.3333, 0.4424], ["N", 0.0, 0.5, 0.4285], ["N", 0.1667, 0.8333, 0.4285], ["N", 0.0, 0.0, 0.4285], ["N", 0.1667, 0.3333, 0.4285], ["N", 0.3333, 0.6667, 0.4285], ["N", 0.3333, 0.1667, 0.4285], ["N", 0.5, 0.5, 0.4285], ["N", 0.6667, 0.8333, 0.4285], ["N", 0.5, 0.0, 0.4285], ["N", 0.6667, 0.3333, 0.4285], ["N", 0.8333, 0.6667, 0.4285], ["N", 0.8333, 0.1667, 0.4285], ["Ga", 0.0, 0.5, 0.3857], ["Ga", 0.1667, 0.8333, 0.3857], ["Ga", 0.0, 0.0, 0.3857], ["Ga", 0.1667, 0.3333, 0.3857], ["Ga", 0.3333, 0.6667, 0.3857], ["Ga", 0.3333, 0.1667, 0.3857], ["Ga", 0.5, 0.5, 0.3857], ["Ga", 0.6667, 0.8333, 0.3857], ["Ga", 0.5, 0.0, 0.3857], ["Ga", 0.6667, 0.3333, 0.3857], ["Ga", 0.8333, 0.6667, 0.3857], ["Ga", 0.8333, 0.1667, 0.3857], ["N", 0.1667, 0.6667, 0.3718], ["N", 0.3333, 1.0, 0.3718], ["N", 0.1667, 0.1667, 0.3718], ["N", 0.3333, 0.5, 0.3718], ["N", 0.5, 0.8333, 0.3718], ["N", 0.5, 0.3333, 0.3718], ["N", 0.6667, 0.6667, 0.3718], ["N", 0.8333, 1.0, 0.3718], ["N", 0.6667, 0.1667, 0.3718], ["N", 0.8333, 0.5, 0.3718], ["N", 0.0, 0.8333, 0.3718], ["N", 1.0, 0.3333, 0.3718], ["H", 0.3333, 1.0, 0.3495], ["H", 0.1667, 0.1667, 0.3495], ["H", 0.3333, 0.5, 0.3495], ["H", 0.5, 0.8333, 0.3495], ["H", 0.6667, 0.6667, 0.3495], ["H", 0.6667, 0.1667, 0.3495], ["H", 0.8333, 0.5, 0.3495], ["H", 0.0, 0.8333, 0.3495], ["H", 1.0, 0.3333, 0.3495], ["Ga", 0.9995, 0.5041, 0.9998], ["Ga", 0.1643, 0.8369, 0.0003], ["Ga", 0.9921, 0.9984, 0.9984], ["Ga", 0.1623, 0.3371, 0.9983], ["Ga", 0.3316, 0.6713, 0.9986], ["Ga", 0.3277, 0.1668, 0.0016], ["Ga", 0.4923, 0.4976, 0.999], ["Ga", 0.6602, 0.8345, 0.9994], ["Ga", 0.4974, 0.0029, 0.002], ["Ga", 0.662, 0.334, 0.0002], ["Ga", 0.8274, 0.6684, 0.9995], ["Ga", 0.8308, 0.1685, 0.003], ["N", 0.1659, 0.6703, 0.0136], ["N", 0.3298, 0.0015, 0.0149], ["N", 0.1584, 0.1675, 0.0125], ["N", 0.3285, 0.5026, 0.0131], ["N", 0.4962, 0.834, 0.0143], ["N", 0.4953, 0.3345, 0.0146], ["N", 0.6582, 0.6652, 0.0134], ["N", 0.8277, 0.999, 0.0143], ["N", 0.6638, 0.1698, 0.0147], ["N", 0.8307, 0.5023, 0.0128], ["N", 0.996, 0.8342, 0.0137], ["N", 0.9995, 0.3383, 0.0148], ["Ga", 0.1672, 0.6672, 0.0563], ["Ga", 0.3327, 1.0, 0.0571], ["Ga", 0.1648, 0.1669, 0.056], ["Ga", 0.3328, 0.5005, 0.0559], ["Ga", 0.4996, 0.8327, 0.0567], ["Ga", 0.4997, 0.334, 0.0568], ["Ga", 0.6652, 0.6662, 0.0562], ["Ga", 0.8327, 0.9991, 0.0567], ["Ga", 0.6663, 0.1674, 0.0572], ["Ga", 0.8333, 0.5005, 0.0561], ["Ga", 0.9995, 0.8336, 0.0563], ["Ga", 0.0012, 0.3348, 0.0569], ["N", 0.0, 0.5, 0.0707], ["N", 0.1667, 0.8333, 0.0707], ["N", 0.0, 0.0, 0.0707], ["N", 0.1667, 0.3333, 0.0707], ["N", 0.3333, 0.6667, 0.0707], ["N", 0.3333, 0.1667, 0.0707], ["N", 0.5, 0.5, 0.0707], ["N", 0.6667, 0.8333, 0.0707], ["N", 0.5, 0.0, 0.0707], ["N", 0.6667, 0.3333, 0.0707], ["N", 0.8333, 0.6667, 0.0707], ["N", 0.8333, 0.1667, 0.0707], ["Ga", 0.0, 0.5, 0.1134], ["Ga", 0.1667, 0.8333, 0.1134], ["Ga", 0.0, 0.0, 0.1134], ["Ga", 0.1667, 0.3333, 0.1134], ["Ga", 0.3333, 0.6667, 0.1134], ["Ga", 0.3333, 0.1667, 0.1134], ["Ga", 0.5, 0.5, 0.1134], ["Ga", 0.6667, 0.8333, 0.1134], ["Ga", 0.5, 0.0, 0.1134], ["Ga", 0.6667, 0.3333, 0.1134], ["Ga", 0.8333, 0.6667, 0.1134], ["Ga", 0.8333, 0.1667, 0.1134], ["N", 0.1667, 0.6667, 0.1274], ["N", 0.3333, 1.0, 0.1274], ["N", 0.1667, 0.1667, 0.1274], ["N", 0.3333, 0.5, 0.1274], ["N", 0.5, 0.8333, 0.1274], ["N", 0.5, 0.3333, 0.1274], ["N", 0.6667, 0.6667, 0.1274], ["N", 0.8333, 1.0, 0.1274], ["N", 0.6667, 0.1667, 0.1274], ["N", 0.8333, 0.5, 0.1274], ["N", 0.0, 0.8333, 0.1274], ["N", 1.0, 0.3333, 0.1274], ["Ga", 0.1667, 0.6667, 0.1701], ["Ga", 0.3333, 1.0, 0.1701], ["Ga", 0.1667, 0.1667, 0.1701], ["Ga", 0.3333, 0.5, 0.1701], ["Ga", 0.5, 0.8333, 0.1701], ["Ga", 0.5, 0.3333, 0.1701], ["Ga", 0.6667, 0.6667, 0.1701], ["Ga", 0.8333, 1.0, 0.1701], ["Ga", 0.6667, 0.1667, 0.1701], ["Ga", 0.8333, 0.5, 0.1701], ["Ga", 0.0, 0.8333, 0.1701], ["Ga", 1.0, 0.3333, 0.1701], ["N", 0.0, 0.5, 0.1841], ["N", 0.1667, 0.8333, 0.1841], ["N", 0.0, 0.0, 0.1841], ["N", 0.1667, 0.3333, 0.1841], ["N", 0.3333, 0.6667, 0.1841], ["N", 0.3333, 0.1667, 0.1841], ["N", 0.5, 0.5, 0.1841], ["N", 0.6667, 0.8333, 0.1841], ["N", 0.5, 0.0, 0.1841], ["N", 0.6667, 0.3333, 0.1841], ["N", 0.8333, 0.6667, 0.1841], ["N", 0.8333, 0.1667, 0.1841], ["Ga", 0.0, 0.5, 0.2268], ["Ga", 0.1667, 0.8333, 0.2268], ["Ga", 0.0, 0.0, 0.2268], ["Ga", 0.1667, 0.3333, 0.2268], ["Ga", 0.3333, 0.6667, 0.2268], ["Ga", 0.3333, 0.1667, 0.2268], ["Ga", 0.5, 0.5, 0.2268], ["Ga", 0.6667, 0.8333, 0.2268], ["Ga", 0.5, 0.0, 0.2268], ["Ga", 0.6667, 0.3333, 0.2268], ["Ga", 0.8333, 0.6667, 0.2268], ["Ga", 0.8333, 0.1667, 0.2268], ["N", 0.1667, 0.6667, 0.2408], ["N", 0.3333, 1.0, 0.2408], ["N", 0.1667, 0.1667, 0.2408], ["N", 0.3333, 0.5, 0.2408], ["N", 0.5, 0.8333, 0.2408], ["N", 0.5, 0.3333, 0.2408], ["N", 0.6667, 0.6667, 0.2408], ["N", 0.8333, 1.0, 0.2408], ["N", 0.6667, 0.1667, 0.2408], ["N", 0.8333, 0.5, 0.2408], ["N", 0.0, 0.8333, 0.2408], ["N", 1.0, 0.3333, 0.2408], ["H", 0.3333, 1.0, 0.263], ["H", 0.1667, 0.1667, 0.263], ["H", 0.3333, 0.5, 0.263], ["H", 0.5, 0.8333, 0.263], ["H", 0.6667, 0.6667, 0.263], ["H", 0.6667, 0.1667, 0.263], ["H", 0.8333, 0.5, 0.263], ["H", 0.0, 0.8333, 0.263], ["H", 1.0, 0.3333, 0.263], ["Ti", 0.1619, 0.4958, 0.6707], ["O", 0.8484, 0.4506, 0.6971], ["O", 0.7964, 0.7713, 0.8999], ["O", 0.5656, 0.0401, 0.8199], ["Ti", 0.7581, 0.4434, 0.9], ["O", 0.7328, 0.1489, 0.7734], ["Zr", 0.967, 0.2073, 0.8332], ["Ti", 0.1759, 0.5715, 0.8627], ["Ti", 0.8907, 0.3434, 0.7753], ["O", 0.5553, 0.6684, 0.7291], ["O", 0.9268, 0.595, 0.9104], ["O", 0.0383, 0.0113, 0.6494], ["O", 0.1326, 0.6659, 0.6997], ["O", 0.0938, 0.4043, 0.7073], ["O", 0.8541, 0.8031, 0.7665], ["O", 0.3404, 0.8587, 0.9173], ["Zr", 0.7473, 0.5812, 0.7583], ["O", 0.8218, 0.4559, 0.765], ["O", 0.3949, 0.4977, 0.8052], ["O", 0.5004, 0.9949, 0.9621], ["O", 0.0774, 0.1435, 0.8551], ["O", 0.517, 0.8452, 0.6996], ["O", 0.3488, 0.1993, 0.653], ["O", 0.6476, 0.8232, 0.6532], ["O", 0.7885, 0.1359, 0.857], ["O", 0.8561, 0.2006, 0.9638], ["Ti", 0.1872, 0.5865, 0.73], ["O", 0.3453, 0.6854, 0.9572], ["Zr", 0.9582, 0.7347, 0.8735], ["O", 0.2308, 0.5849, 0.817], ["O", 0.6989, 0.1246, 0.7066], ["O", 0.3192, 0.5833, 0.7013], ["O", 0.1542, 0.3652, 0.9574], ["Zr", 0.9468, 0.6598, 0.6856], ["Ti", 0.4749, 0.7746, 0.7479], ["O", 0.1825, 0.5588, 0.9064], ["Ti", 0.7184, 0.287, 0.6854], ["O", 0.9597, 0.2067, 0.9084], ["Zr", 0.3332, 0.8516, 0.6871], ["O", 0.7108, 0.6176, 0.8024], ["O", 0.3264, 0.161, 0.9614], ["Ti", 0.8062, 0.8264, 0.9417], ["O", 0.3237, 0.0079, 0.6998], ["Ti", 0.0918, 0.2469, 0.7284], ["O", 0.0724, 0.6525, 0.8578], ["O", 0.6402, 0.8068, 0.8213], ["O", 0.4459, 0.4557, 0.9589], ["Ti", 0.4228, 0.4736, 0.7388], ["O", 0.5118, 0.6578, 0.9099], ["O", 0.782, 0.9386, 0.7036], ["Ti", 0.5486, 0.4818, 0.8184], ["Ti", 0.6709, 0.9824, 0.675], ["Ti", 0.4403, 0.6754, 0.826], ["O", 0.1567, 0.1837, 0.7013], ["Ti", 0.4852, 0.3105, 0.941], ["O", 0.3378, 0.6621, 0.6529], ["Ti", 0.9748, 0.3316, 0.9416], ["O", 0.6545, 0.8377, 0.9581], ["O", 0.0254, 0.5194, 0.6519], ["O", 0.6405, 0.0034, 0.9106], ["O", 0.0794, 0.3863, 0.8572], ["O", 0.1116, 0.8394, 0.9029], ["Ti", 0.1226, 0.2102, 0.8925], ["O", 0.8518, 0.6653, 0.6516], ["Ti", 0.8178, 0.8321, 0.8084], ["Ti", 0.769, 0.1658, 0.8958], ["O", 0.1731, 0.8449, 0.656], ["O", 0.0183, 0.514, 0.9589], ["Ti", 0.6229, 0.6158, 0.8894], ["O", 0.1473, 0.0848, 0.9104], ["O", 0.337, 0.5832, 0.7562], ["O", 0.6598, 0.9146, 0.7567], ["O", 0.4619, 0.798, 0.7898], ["O", 0.523, 0.5145, 0.6512], ["Zr", 0.2658, 0.0111, 0.9273], ["O", 0.8322, 0.3344, 0.9182], ["O", 0.4473, 0.4391, 0.7009], ["O", 0.3238, 0.7875, 0.7351], ["O", 0.5036, 0.9762, 0.6553], ["O", 0.9227, 0.8265, 0.8364], ["O", 0.1716, 0.3669, 0.6505], ["O", 0.8468, 0.0167, 0.8059], ["O", 0.0863, 0.5113, 0.7638], ["Zr", 0.1287, 0.6877, 0.9293], ["O", 0.2414, 0.3354, 0.7527], ["Zr", 0.3304, 0.5135, 0.9315], ["O", 0.7659, 0.5506, 0.8678], ["Ti", 0.498, 0.3461, 0.6718], ["O", 0.9529, 0.9689, 0.9589], ["O", 0.2868, 0.3704, 0.9009], ["Ti", 0.7846, 0.086, 0.7378], ["O", 0.8026, 0.6848, 0.9602], ["O", 0.5403, 0.5753, 0.8514], ["O", 0.8022, 0.6627, 0.7174], ["O", 0.5407, 0.4461, 0.7607], ["O", 0.6492, 0.336, 0.6508], ["Ti", 0.8787, 0.8749, 0.726], ["Ti", 0.6439, 0.9632, 0.7978], ["O", 0.7856, 0.1496, 0.6541], ["Zr", 0.6665, 0.2332, 0.8348], ["O", 0.0197, 0.8766, 0.7051], ["Ti", 0.2124, 0.4701, 0.7881], ["O", 0.678, 0.2697, 0.8776], ["O", 0.8522, 0.3306, 0.8157], ["O", 0.6067, 0.465, 0.9121], ["O", 0.6309, 0.3295, 0.9605], ["O", 0.4407, 0.1774, 0.9132], ["O", 0.5686, 0.2877, 0.7011], ["O", 0.9542, 0.0608, 0.7421], ["O", 0.1685, 0.8426, 0.96], ["Ti", 0.4965, 0.8786, 0.936], ["O", 0.9264, 0.2669, 0.741], ["Zr", 0.1731, 0.0355, 0.679], ["Zr", 0.5031, 0.6531, 0.6823], ["O", 0.3759, 0.6939, 0.8595], ["O", 0.0521, 0.3055, 0.7943], ["O", 0.5545, 0.3248, 0.8228]]}, "structure_after_r2scan": {"lattice_angstrom": [[9.567, 5.524, 0.0], [-9.567, 5.524, 0.0], [0.0, 0.0, 45.806]], "sites_fractional": [["Ga", 0.0032, 0.5013, 0.6125], ["Ga", 0.1662, 0.8316, 0.615], ["Ga", 0.0035, 0.9994, 0.6118], ["Ga", 0.1679, 0.3335, 0.611], ["Ga", 0.3363, 0.6671, 0.6124], ["Ga", 0.3352, 0.169, 0.6115], ["Ga", 0.5038, 0.5022, 0.6107], ["Ga", 0.6679, 0.8308, 0.612], ["Ga", 0.5014, 0.9976, 0.6149], ["Ga", 0.6686, 0.3337, 0.6101], ["Ga", 0.8372, 0.6665, 0.6126], ["Ga", 0.8303, 0.1657, 0.6142], ["N", 0.1703, 0.6689, 0.5988], ["N", 0.3351, 0.9996, 0.6004], ["N", 0.17, 0.1691, 0.5977], ["N", 0.3363, 0.5014, 0.5978], ["N", 0.5022, 0.8337, 0.5986], ["N", 0.5015, 0.3343, 0.5976], ["N", 0.6719, 0.6682, 0.5981], ["N", 0.8346, 0.0007, 0.5997], ["N", 0.6644, 0.1636, 0.5988], ["N", 0.8365, 0.4995, 0.5981], ["N", 0.0031, 0.8316, 0.5982], ["N", 0.9971, 0.3305, 0.599], ["Ga", 0.1673, 0.6676, 0.5563], ["Ga", 0.3335, 0.9992, 0.5569], ["Ga", 0.1672, 0.1671, 0.5555], ["Ga", 0.3337, 0.5006, 0.5556], ["Ga", 0.5001, 0.8336, 0.5561], ["Ga", 0.4998, 0.3333, 0.5553], ["Ga", 0.668, 0.6674, 0.5557], ["Ga", 0.8336, 0.0005, 0.5565], ["Ga", 0.666, 0.1653, 0.5561], ["Ga", 0.8344, 0.5005, 0.5557], ["Ga", 0.0009, 0.8328, 0.5561], ["Ga", 0.9988, 0.3327, 0.5562], ["N", 0.0, 0.5, 0.5419], ["N", 0.1667, 0.8333, 0.5419], ["N", 0.0, 0.0, 0.5419], ["N", 0.1667, 0.3333, 0.5419], ["N", 0.3333, 0.6667, 0.5419], ["N", 0.3333, 0.1667, 0.5419], ["N", 0.5, 0.5, 0.5419], ["N", 0.6667, 0.8333, 0.5419], ["N", 0.5, 0.0, 0.5419], ["N", 0.6667, 0.3333, 0.5419], ["N", 0.8333, 0.6667, 0.5419], ["N", 0.8333, 0.1667, 0.5419], ["Ga", 0.0, 0.5, 0.4991], ["Ga", 0.1667, 0.8333, 0.4991], ["Ga", 0.0, 0.0, 0.4991], ["Ga", 0.1667, 0.3333, 0.4991], ["Ga", 0.3333, 0.6667, 0.4991], ["Ga", 0.3333, 0.1667, 0.4991], ["Ga", 0.5, 0.5, 0.4991], ["Ga", 0.6667, 0.8333, 0.4991], ["Ga", 0.5, 0.0, 0.4991], ["Ga", 0.6667, 0.3333, 0.4991], ["Ga", 0.8333, 0.6667, 0.4991], ["Ga", 0.8333, 0.1667, 0.4991], ["N", 0.1667, 0.6667, 0.4852], ["N", 0.3333, 1.0, 0.4852], ["N", 0.1667, 0.1667, 0.4852], ["N", 0.3333, 0.5, 0.4852], ["N", 0.5, 0.8333, 0.4852], ["N", 0.5, 0.3333, 0.4852], ["N", 0.6667, 0.6667, 0.4852], ["N", 0.8333, 1.0, 0.4852], ["N", 0.6667, 0.1667, 0.4852], ["N", 0.8333, 0.5, 0.4852], ["N", 0.0, 0.8333, 0.4852], ["N", 1.0, 0.3333, 0.4852], ["Ga", 0.1667, 0.6667, 0.4424], ["Ga", 0.3333, 1.0, 0.4424], ["Ga", 0.1667, 0.1667, 0.4424], ["Ga", 0.3333, 0.5, 0.4424], ["Ga", 0.5, 0.8333, 0.4424], ["Ga", 0.5, 0.3333, 0.4424], ["Ga", 0.6667, 0.6667, 0.4424], ["Ga", 0.8333, 1.0, 0.4424], ["Ga", 0.6667, 0.1667, 0.4424], ["Ga", 0.8333, 0.5, 0.4424], ["Ga", 0.0, 0.8333, 0.4424], ["Ga", 1.0, 0.3333, 0.4424], ["N", 0.0, 0.5, 0.4285], ["N", 0.1667, 0.8333, 0.4285], ["N", 0.0, 0.0, 0.4285], ["N", 0.1667, 0.3333, 0.4285], ["N", 0.3333, 0.6667, 0.4285], ["N", 0.3333, 0.1667, 0.4285], ["N", 0.5, 0.5, 0.4285], ["N", 0.6667, 0.8333, 0.4285], ["N", 0.5, 0.0, 0.4285], ["N", 0.6667, 0.3333, 0.4285], ["N", 0.8333, 0.6667, 0.4285], ["N", 0.8333, 0.1667, 0.4285], ["Ga", 0.0, 0.5, 0.3857], ["Ga", 0.1667, 0.8333, 0.3857], ["Ga", 0.0, 0.0, 0.3857], ["Ga", 0.1667, 0.3333, 0.3857], ["Ga", 0.3333, 0.6667, 0.3857], ["Ga", 0.3333, 0.1667, 0.3857], ["Ga", 0.5, 0.5, 0.3857], ["Ga", 0.6667, 0.8333, 0.3857], ["Ga", 0.5, 0.0, 0.3857], ["Ga", 0.6667, 0.3333, 0.3857], ["Ga", 0.8333, 0.6667, 0.3857], ["Ga", 0.8333, 0.1667, 0.3857], ["N", 0.1667, 0.6667, 0.3718], ["N", 0.3333, 1.0, 0.3718], ["N", 0.1667, 0.1667, 0.3718], ["N", 0.3333, 0.5, 0.3718], ["N", 0.5, 0.8333, 0.3718], ["N", 0.5, 0.3333, 0.3718], ["N", 0.6667, 0.6667, 0.3718], ["N", 0.8333, 1.0, 0.3718], ["N", 0.6667, 0.1667, 0.3718], ["N", 0.8333, 0.5, 0.3718], ["N", 0.0, 0.8333, 0.3718], ["N", 1.0, 0.3333, 0.3718], ["H", 0.3333, 1.0, 0.3495], ["H", 0.1667, 0.1667, 0.3495], ["H", 0.3333, 0.5, 0.3495], ["H", 0.5, 0.8333, 0.3495], ["H", 0.6667, 0.6667, 0.3495], ["H", 0.6667, 0.1667, 0.3495], ["H", 0.8333, 0.5, 0.3495], ["H", 0.0, 0.8333, 0.3495], ["H", 1.0, 0.3333, 0.3495], ["Ga", 0.0025, 0.5024, 0.9998], ["Ga", 0.1668, 0.8343, 0.0001], ["Ga", 0.9932, 0.9959, 0.9985], ["Ga", 0.1656, 0.3357, 0.9989], ["Ga", 0.3342, 0.669, 0.9986], ["Ga", 0.3303, 0.1648, 0.0014], ["Ga", 0.4956, 0.4955, 0.9993], ["Ga", 0.6624, 0.8323, 0.9999], ["Ga", 0.4994, 0.0012, 0.0019], ["Ga", 0.6644, 0.3323, 0.0005], ["Ga", 0.8296, 0.6667, 0.9997], ["Ga", 0.8335, 0.1671, 0.0032], ["N", 0.1685, 0.6684, 0.0137], ["N", 0.3318, 0.9996, 0.0149], ["N", 0.1608, 0.1654, 0.0124], ["N", 0.332, 0.5013, 0.0132], ["N", 0.4981, 0.8328, 0.0144], ["N", 0.4976, 0.3324, 0.0148], ["N", 0.6609, 0.6639, 0.0137], ["N", 0.8297, 0.9972, 0.0145], ["N", 0.6662, 0.1679, 0.0148], ["N", 0.8335, 0.5008, 0.0128], ["N", 0.9986, 0.8326, 0.0136], ["N", 0.0022, 0.337, 0.0149], ["Ga", 0.1675, 0.667, 0.0563], ["Ga", 0.3329, 0.9997, 0.0571], ["Ga", 0.1651, 0.1665, 0.0559], ["Ga", 0.3333, 0.5005, 0.056], ["Ga", 0.4997, 0.8326, 0.0567], ["Ga", 0.4998, 0.3337, 0.0569], ["Ga", 0.6655, 0.666, 0.0563], ["Ga", 0.8329, 0.9989, 0.0568], ["Ga", 0.6664, 0.167, 0.0572], ["Ga", 0.8337, 0.5004, 0.0561], ["Ga", 0.9999, 0.8334, 0.0562], ["Ga", 0.0014, 0.3347, 0.057], ["N", 0.0, 0.5, 0.0707], ["N", 0.1667, 0.8333, 0.0707], ["N", 0.0, 0.0, 0.0707], ["N", 0.1667, 0.3333, 0.0707], ["N", 0.3333, 0.6667, 0.0707], ["N", 0.3333, 0.1667, 0.0707], ["N", 0.5, 0.5, 0.0707], ["N", 0.6667, 0.8333, 0.0707], ["N", 0.5, 0.0, 0.0707], ["N", 0.6667, 0.3333, 0.0707], ["N", 0.8333, 0.6667, 0.0707], ["N", 0.8333, 0.1667, 0.0707], ["Ga", 0.0, 0.5, 0.1134], ["Ga", 0.1667, 0.8333, 0.1134], ["Ga", 0.0, 0.0, 0.1134], ["Ga", 0.1667, 0.3333, 0.1134], ["Ga", 0.3333, 0.6667, 0.1134], ["Ga", 0.3333, 0.1667, 0.1134], ["Ga", 0.5, 0.5, 0.1134], ["Ga", 0.6667, 0.8333, 0.1134], ["Ga", 0.5, 0.0, 0.1134], ["Ga", 0.6667, 0.3333, 0.1134], ["Ga", 0.8333, 0.6667, 0.1134], ["Ga", 0.8333, 0.1667, 0.1134], ["N", 0.1667, 0.6667, 0.1274], ["N", 0.3333, 1.0, 0.1274], ["N", 0.1667, 0.1667, 0.1274], ["N", 0.3333, 0.5, 0.1274], ["N", 0.5, 0.8333, 0.1274], ["N", 0.5, 0.3333, 0.1274], ["N", 0.6667, 0.6667, 0.1274], ["N", 0.8333, 1.0, 0.1274], ["N", 0.6667, 0.1667, 0.1274], ["N", 0.8333, 0.5, 0.1274], ["N", 0.0, 0.8333, 0.1274], ["N", 1.0, 0.3333, 0.1274], ["Ga", 0.1667, 0.6667, 0.1701], ["Ga", 0.3333, 1.0, 0.1701], ["Ga", 0.1667, 0.1667, 0.1701], ["Ga", 0.3333, 0.5, 0.1701], ["Ga", 0.5, 0.8333, 0.1701], ["Ga", 0.5, 0.3333, 0.1701], ["Ga", 0.6667, 0.6667, 0.1701], ["Ga", 0.8333, 1.0, 0.1701], ["Ga", 0.6667, 0.1667, 0.1701], ["Ga", 0.8333, 0.5, 0.1701], ["Ga", 0.0, 0.8333, 0.1701], ["Ga", 1.0, 0.3333, 0.1701], ["N", 0.0, 0.5, 0.1841], ["N", 0.1667, 0.8333, 0.1841], ["N", 0.0, 0.0, 0.1841], ["N", 0.1667, 0.3333, 0.1841], ["N", 0.3333, 0.6667, 0.1841], ["N", 0.3333, 0.1667, 0.1841], ["N", 0.5, 0.5, 0.1841], ["N", 0.6667, 0.8333, 0.1841], ["N", 0.5, 0.0, 0.1841], ["N", 0.6667, 0.3333, 0.1841], ["N", 0.8333, 0.6667, 0.1841], ["N", 0.8333, 0.1667, 0.1841], ["Ga", 0.0, 0.5, 0.2268], ["Ga", 0.1667, 0.8333, 0.2268], ["Ga", 0.0, 0.0, 0.2268], ["Ga", 0.1667, 0.3333, 0.2268], ["Ga", 0.3333, 0.6667, 0.2268], ["Ga", 0.3333, 0.1667, 0.2268], ["Ga", 0.5, 0.5, 0.2268], ["Ga", 0.6667, 0.8333, 0.2268], ["Ga", 0.5, 0.0, 0.2268], ["Ga", 0.6667, 0.3333, 0.2268], ["Ga", 0.8333, 0.6667, 0.2268], ["Ga", 0.8333, 0.1667, 0.2268], ["N", 0.1667, 0.6667, 0.2408], ["N", 0.3333, 1.0, 0.2408], ["N", 0.1667, 0.1667, 0.2408], ["N", 0.3333, 0.5, 0.2408], ["N", 0.5, 0.8333, 0.2408], ["N", 0.5, 0.3333, 0.2408], ["N", 0.6667, 0.6667, 0.2408], ["N", 0.8333, 1.0, 0.2408], ["N", 0.6667, 0.1667, 0.2408], ["N", 0.8333, 0.5, 0.2408], ["N", 0.0, 0.8333, 0.2408], ["N", 1.0, 0.3333, 0.2408], ["H", 0.3333, 1.0, 0.263], ["H", 0.1667, 0.1667, 0.263], ["H", 0.3333, 0.5, 0.263], ["H", 0.5, 0.8333, 0.263], ["H", 0.6667, 0.6667, 0.263], ["H", 0.6667, 0.1667, 0.263], ["H", 0.8333, 0.5, 0.263], ["H", 0.0, 0.8333, 0.263], ["H", 1.0, 0.3333, 0.263], ["Ti", 0.1662, 0.4892, 0.671], ["O", 0.8497, 0.4366, 0.6966], ["O", 0.8092, 0.7628, 0.9001], ["O", 0.5836, 0.0265, 0.8209], ["Ti", 0.7713, 0.4349, 0.8997], ["O", 0.7511, 0.1359, 0.7742], ["Zr", 0.9811, 0.1929, 0.8341], ["Ti", 0.1906, 0.5607, 0.862], ["Ti", 0.9069, 0.3293, 0.7762], ["O", 0.566, 0.6626, 0.7281], ["O", 0.939, 0.5881, 0.9109], ["O", 0.042, 0.0064, 0.6497], ["O", 0.1379, 0.6552, 0.701], ["O", 0.1035, 0.3957, 0.7075], ["O", 0.8674, 0.7916, 0.7667], ["O", 0.3537, 0.8504, 0.917], ["Zr", 0.7662, 0.5695, 0.7593], ["O", 0.8372, 0.4411, 0.7659], ["O", 0.4126, 0.4875, 0.8049], ["O", 0.5018, 0.9913, 0.962], ["O", 0.092, 0.1328, 0.8569], ["O", 0.5242, 0.8386, 0.6993], ["O", 0.3531, 0.1891, 0.6529], ["O", 0.6524, 0.8179, 0.653], ["O", 0.8043, 0.1241, 0.8582], ["O", 0.8643, 0.1934, 0.9641], ["Ti", 0.1979, 0.5763, 0.7302], ["O", 0.3505, 0.6793, 0.9573], ["Zr", 0.9736, 0.7257, 0.8737], ["O", 0.2449, 0.5694, 0.8172], ["O", 0.7078, 0.1146, 0.707], ["O", 0.3269, 0.574, 0.7011], ["O", 0.1645, 0.3612, 0.9581], ["Zr", 0.9529, 0.6462, 0.6846], ["Ti", 0.4866, 0.7656, 0.7477], ["O", 0.1958, 0.5499, 0.9064], ["Ti", 0.7224, 0.2729, 0.6844], ["O", 0.9734, 0.1993, 0.9096], ["Zr", 0.3373, 0.8408, 0.6869], ["O", 0.7298, 0.6039, 0.8034], ["O", 0.3364, 0.156, 0.9615], ["Ti", 0.8063, 0.8186, 0.9416], ["O", 0.3245, 0.9936, 0.7004], ["Ti", 0.1039, 0.2373, 0.7283], ["O", 0.0849, 0.6399, 0.858], ["O", 0.6538, 0.7901, 0.8202], ["O", 0.4565, 0.4525, 0.9594], ["Ti", 0.4383, 0.4662, 0.7387], ["O", 0.5267, 0.6484, 0.9109], ["O", 0.7885, 0.9273, 0.7034], ["Ti", 0.5655, 0.4717, 0.8192], ["Ti", 0.6737, 0.9748, 0.6751], ["Ti", 0.4539, 0.6639, 0.8257], ["O", 0.1715, 0.1778, 0.7011], ["Ti", 0.4934, 0.3052, 0.941], ["O", 0.3395, 0.6577, 0.6532], ["Ti", 0.9854, 0.3251, 0.9423], ["O", 0.6545, 0.8308, 0.9589], ["O", 0.0302, 0.5185, 0.6525], ["O", 0.6559, 0.997, 0.9121], ["O", 0.094, 0.3751, 0.8579], ["O", 0.1284, 0.8318, 0.9026], ["Ti", 0.1338, 0.1976, 0.8943], ["O", 0.8529, 0.6577, 0.652], ["Ti", 0.8345, 0.8198, 0.8082], ["Ti", 0.7839, 0.1581, 0.8964], ["O", 0.1756, 0.8348, 0.656], ["O", 0.0284, 0.5079, 0.9593], ["Ti", 0.6372, 0.6078, 0.8896], ["O", 0.1542, 0.0717, 0.9129], ["O", 0.3516, 0.5745, 0.7562], ["O", 0.6719, 0.9032, 0.7567], ["O", 0.475, 0.7869, 0.79], ["O", 0.5218, 0.5063, 0.6509], ["Zr", 0.2807, 0.0022, 0.9276], ["O", 0.8466, 0.3282, 0.9181], ["O", 0.462, 0.4328, 0.7011], ["O", 0.3332, 0.7755, 0.7352], ["O", 0.5076, 0.9707, 0.6555], ["O", 0.9393, 0.8162, 0.8367], ["O", 0.1732, 0.3598, 0.6506], ["O", 0.861, 0.0037, 0.8074], ["O", 0.1016, 0.4962, 0.7646], ["Zr", 0.1429, 0.6798, 0.9289], ["O", 0.2547, 0.3269, 0.7525], ["Zr", 0.3411, 0.5078, 0.9314], ["O", 0.7804, 0.5416, 0.8677], ["Ti", 0.5041, 0.3358, 0.6713], ["O", 0.9502, 0.96, 0.9592], ["O", 0.3001, 0.3565, 0.9032], ["Ti", 0.798, 0.0741, 0.7373], ["O", 0.8027, 0.6782, 0.9603], ["O", 0.5533, 0.5635, 0.8519], ["O", 0.8129, 0.6499, 0.7183], ["O", 0.5593, 0.4422, 0.7603], ["O", 0.6554, 0.3338, 0.6505], ["Ti", 0.883, 0.8589, 0.7253], ["Ti", 0.6597, 0.9502, 0.7979], ["O", 0.7858, 0.1487, 0.6544], ["Zr", 0.6794, 0.2201, 0.835], ["O", 0.0237, 0.8644, 0.7041], ["Ti", 0.2275, 0.4551, 0.7879], ["O", 0.6919, 0.259, 0.8778], ["O", 0.8671, 0.3165, 0.8168], ["O", 0.6217, 0.4586, 0.9123], ["O", 0.6372, 0.3223, 0.9609], ["O", 0.4516, 0.1721, 0.9134], ["O", 0.5676, 0.2664, 0.6997], ["O", 0.9649, 0.0487, 0.7414], ["O", 0.1771, 0.8348, 0.9599], ["Ti", 0.5084, 0.8753, 0.9369], ["O", 0.9383, 0.2549, 0.741], ["Zr", 0.1779, 0.0243, 0.6785], ["Zr", 0.51, 0.6451, 0.6816], ["O", 0.3911, 0.6833, 0.8596], ["O", 0.0679, 0.2907, 0.7952], ["O", 0.5686, 0.3133, 0.8234]]}, "definitions": "The barrier for holes is the channel's valence edge less the insulator's, and that for electrons is the insulator's conduction edge less the channel's. By our own rule, the glass's valence edge passes over one filled level for every 20 anions, which in oxides usually puts it 0.2 to 0.7 eV under the highest, and with nitrogen can put it further. Its conduction edge passes over up to as many empty levels that are spread over fewer than ten atoms.", "run_times": ["r²SCAN and HSE06 on the channel's crystal (4 atoms): 11 s on 16 vCPUs (Intel Xeon).", "melt, quench and vibrations of the glass with PET-MAD, 6 runs (102 atoms): 931 to 2,815 s each on 4 vCPUs (AMD EPYC, Intel Xeon).", "r²SCAN relaxation of the glass in the DFT code, 6 runs (102 atoms): 165 to 732 s each on 16 vCPUs (AMD EPYC, Intel Xeon).", "levels of the glass in the DFT code, once with HSE06 and twice with dielectric-dependent PBE0, 6 runs (102 atoms): 257 to 531 s each on 16 vCPUs (AMD EPYC, Intel Xeon).", "melt and quench of the insulator on the channel with PET-MAD, 10 runs (285 atoms): 976 to 1,726 s each on 16 vCPUs (AMD EPYC, Intel Xeon).", "r²SCAN relaxation of the stack in the DFT code, 10 runs (375 atoms): 345 to 921 s each on 16 vCPUs (AMD EPYC, Intel Xeon)."]}